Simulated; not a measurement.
{"guest": "Cl", "face": "Ir(211)", "about": "Cl on the face and between the atoms under it. That bears on whether it gathers at the face of a growing film of Ir, or is buried in it. The face was cut from the crystal with a = 3.86 Å. It has (111) terraces three atoms wide, between (100) steps.", "coverage": "1 Cl atom in the cell, or 1.4 on each nm²", "method": "Plane-wave PAW DFT in VASP 6.6.1, with its usual datasets at 450 eV. rev-vdW-DF2 made the structures, from the proposals of the learned potential PET-MAD. RPBE, BEEF-vdW and r²SCAN+rVV10 are single points on those, with all lengths scaled to each one's own lattice. The face is an ideal one, in a small cell with no other defect, and energies are electronic unless they say otherwise. The slab is Ir56, 10.1 Å thick with its lowest 16 atoms held, in a cell of 0.73 nm² by 23.7 Å. Its k-mesh is 3×3 for structures and 4×4 shifted for energies, which are extrapolated from a Gaussian smearing of 0.2 eV, and have a dipole correction. The slab's runs have no spin, and each state was tested for a magnet from one start in rev-vdW-DF2. Against rev-vdW-DF2's, lengths are +0.7% in RPBE, +0.6% in BEEF-vdW, -0.4% in r²SCAN+rVV10. A depth is measured from the surface that a ball of radius 4 Å traces as it rolls over the film's nuclei. An atom is on the face where that is negative, shallow down to 2.15 Å, and deep from there to 4.3 Å.", "search": "PET-MAD relaxed 186 starts of the atom, on the face and under it, and found 9 minima that leave the other atoms on their sites. DFT relaxed the lowest few of each zone, and also started in up to three shallow holes where PET-MAD has no minimum. A zone's state is the lowest that ended there. Any structure in which whole planes of the film had slid was set aside, even if lower, since these values are for the unfaulted film. PET-MAD then tried 96 bands between near minima, and 48 pushes of the atom. A top is the highest saddle that DFT converged on the lowest route that was found between two states, and was followed down on both sides. A route may begin at any site on the face whose depth is less than −0.8 Å, since moves along the face are taken to be easier. A lower state or route may exist, and a hop this near the face needn't have the bulk's barrier.", "known_errors": ["Our check against measurements, mostly quoted ones, had only lone atoms in pure metals, with no halogen and only two on a lattice site. It added the interstitials' zero-point energies. For the deepest H's energy against the enthalpy of solution in the bulk, in 14 cases (H), rev-vdW-DF2 was off by a mean 0.11 eV (24% of their mean size), and by 21% in the changes between them, which met our mark. The first figure is 42% in RPBE, 52% in BEEF-vdW and 23% in r²SCAN+rVV10. For the face's state against the deepest, beside the enthalpy of segregation, in 15 cases (C, S, Si and H), rev-vdW-DF2 was off by a mean 0.29 eV (23% of their mean size), and by 56% in the changes between them, which missed our mark. The first figure is 25% in RPBE, 25% in BEEF-vdW and 30% in r²SCAN+rVV10. Those on a lattice site were off by 0.70 eV (50%) and 0.75 eV (79%), against measurements that we had marked beforehand as weak.", "For the barriers against measured ones, most of which are of diffusion in the bulk and were set beside the inner hop's, in 15 cases (C, H, N and O), rev-vdW-DF2 was off by a mean 0.24 eV (18% of their mean size), and by 34% in the changes between them, which missed our mark. The first figure is 17% in RPBE, 19% in BEEF-vdW and 19% in r²SCAN+rVV10.", "In random samples, the differences between a case's states and tops moved by a mean 0.01 eV (1% of their mean size) and at most 0.10 eV, in 174 cases, with two more k-points each way in rev-vdW-DF2. Lone atoms' formation energies then moved by a mean 0.01 eV (1% of their mean size) and at most 0.14 eV, in 171 cases. The Bader charges' grid wasn't tested.", "Our DFT code, a second code with its own datasets, differed on the energies between states and tops by a mean 0.02 eV (1% of their mean size) and at most 0.14 eV, in 122 cases, and in r²SCAN+rVV10 by a mean 0.02 eV (1% of their mean size) and at most 0.15 eV, in 122 cases. It didn't repeat the formation energies.", "On lattice sites, a larger slab moved those differences in rev-vdW-DF2 by a mean 0.11 eV (13% of their mean size) and at most 0.53 eV, in 18 cases, and the formation energies by a mean 0.09 eV (5% of their mean size) and at most 0.59 eV, in 20 cases.", "Between the atoms, a larger slab moved those differences in rev-vdW-DF2 by a mean 0.08 eV (4% of their mean size) and at most 0.37 eV, in 9 cases, and the formation energies by a mean 0.05 eV (4% of their mean size) and at most 0.20 eV, in 9 cases.", "With three times the starts, on the same potential, 1 of 119 states and 1 of 15 tops were new or over 0.05 eV lower."], "states": {"on the face": {"formation_energy_eV": {"from": "HCl less ½ H2, in the gas", "rev-vdW-DF2": -1.7, "RPBE": -1.25, "BEEF-vdW": -1.47, "r²SCAN+rVV10": -1.83, "range": "0.58 eV, 37% of their mean size", "signs": "agree"}, "in_rev-vdW-DF2": {"depth_Å": -2.16, "height_over_the_clean_face's_outermost_atoms_Å": 1.93, "nearest_neighbours_Å": {"Ir": [2.38, 2.38]}, "bader_charge_e": -0.33, "largest_move_of_a_film_atom_Å": 0.07, "strain_energy_of_the_film_without_its_guests_on_the_structures_mesh_eV": 0.08, "wavenumbers_cm-1": "65 182 276", "it_and_its_neighbours_Å": "Cl 0.00 0.00 1.93; Ir -1.15 -0.88 0.04; Ir 0.63 1.30 0.04"}}, "shallow": "No minimum was found that leaves the other atoms on their sites. DFT's starts there ended 1 on the face and 3 with one of the film's atoms moved by over 1.5 Å. The lowest structure at that depth, with one of the film's atoms moved by over 1.5 Å, lies +6.99 eV from the state on the face, in rev-vdW-DF2 on the structures' mesh.", "deep": {"formation_energy_eV": {"from": "HCl less ½ H2, in the gas", "rev-vdW-DF2": 9.04, "RPBE": 9.46, "BEEF-vdW": 9.14, "r²SCAN+rVV10": 9.48, "range": "0.44 eV, 5% of their mean size", "signs": "agree"}, "energy_over_that_on_the_face_eV": {"rev-vdW-DF2": 10.74, "RPBE": 10.71, "BEEF-vdW": 10.61, "r²SCAN+rVV10": 11.31, "range": "0.70 eV, 6% of their mean size", "signs": "agree"}, "in_rev-vdW-DF2": {"depth_Å": 3.08, "height_over_the_clean_face's_outermost_atoms_Å": -3.57, "nearest_neighbours_Å": {"Ir": [2.22, 2.22, 2.23, 2.23, 2.24, 2.28]}, "bader_charge_e": -0.35, "largest_move_of_a_film_atom_Å": 0.52, "strain_energy_of_the_film_without_its_guests_on_the_structures_mesh_eV": 3.8, "wavenumbers_cm-1": "342 380 402", "it_and_its_neighbours_Å": "Cl 0.00 0.00 -3.57; Ir -0.06 2.06 -2.76; Ir -2.03 -0.36 -2.76; Ir 1.89 0.41 -4.68; Ir -0.03 -1.94 -4.68; Ir 1.02 -0.83 -1.76; Ir -0.96 0.78 -5.49"}}}, "barriers": {"rates": "By transition-state theory for one atom, at kT/h over the highest in free energy of the top and the two states, with no tunnelling or count of equivalent paths. Only that atom vibrates, harmonically and as in rev-vdW-DF2, with modes under 50 cm⁻¹ raised to that. At a top it has the two modes across its own motion.", "°C": [200, 300, 400], "from the face to the deep state": {"route": "PET-MAD's route has 8 saddles, of which DFT tried the highest 1. DFT tried the tops of 2 routes.", "inward": {"barrier_eV": {"rev-vdW-DF2": 10.8, "RPBE": 10.76, "BEEF-vdW": 10.66, "r²SCAN+rVV10": 11.36, "range": "0.70 eV, 6% of their mean size"}, "rev-vdW-DF2_zero_point_change_to_the_top_eV": 0.01, "rev-vdW-DF2_prefactor_at_300_°C_per_s": "9.1e+11", "log10_rate_constant_per_s": {"rev-vdW-DF2": [-103.2, -83.1, -69.0], "RPBE": [-102.7, -82.7, -68.7], "BEEF-vdW": [-101.7, -81.9, -68.0], "r²SCAN+rVV10": [-109.2, -88.0, -73.2], "range": [7.5, 6.1, 5.2]}}, "outward": {"no_single_barrier_or_rate": "On PET-MAD the route passes a minimum 3.4 eV under this state, at a depth of 2.6 Å, from which it has to climb 2.0 eV. If it is that deep, it would hold the atom, and the top's height wouldn't give the time that this way takes.", "top_over_this_state_eV": {"rev-vdW-DF2": 0.06, "RPBE": 0.04, "BEEF-vdW": 0.06, "r²SCAN+rVV10": 0.05, "range": "0.02 eV, of values near zero"}}, "top_in_rev-vdW-DF2": {"depth_Å": 3.03, "height_over_the_clean_face's_outermost_atoms_Å": -3.52, "nearest_neighbours_Å": {"Ir": [2.21, 2.23, 2.23, 2.25, 2.27, 2.34]}, "bader_charge_e": -0.34, "largest_move_of_a_film_atom_Å": 0.6, "strain_energy_of_the_film_without_its_guests_on_the_structures_mesh_eV": 4.26, "wavenumbers_cm-1": "341 392", "it_and_its_neighbours_Å": "Cl 0.00 0.00 -3.52; Ir -0.16 2.00 -2.61; Ir -2.02 -0.58 -2.77; Ir 1.88 0.21 -4.70; Ir 0.99 -1.06 -1.80; Ir -0.96 0.58 -5.50; Ir -0.04 -2.05 -4.65"}, "minima_on_its_two_sides_in_rev-vdW-DF2": {"outer": {"is": "with one of the film's atoms moved by over 1.5 Å", "depth_Å": 2.47, "eV_against_the_top_on_the_structures_mesh": -3.33}, "inner": {"is": "deep", "depth_Å": 3.08, "eV_against_the_top_on_the_structures_mesh": -0.05}}}}, "doubts": ["Some of these results are doubtful; see the notes after them."], "notes_on_the_results": {"doubts": ["The deep state isn't the lowest that was found. A structure with one of the film's atoms moved by over 1.5 Å lies 3.29 eV lower, in rev-vdW-DF2 on the structures' mesh, and such structures weren't sought for themselves.", "The top before the deep state isn't on PET-MAD's lowest route, which gave none in DFT, so it may be too high. The search hadn't ended after 170 DFT calculations."]}, "run_times": ["rev-vdW-DF2 single points on a crystal at several volumes in VASP (1 atoms): 359 s on 16 vCPUs (AMD EPYC).", "RPBE single points on a crystal at several volumes in VASP (1 atoms): 35 s on 16 vCPUs (AMD EPYC).", "BEEF-vdW single points on a crystal at several volumes in VASP (1 atoms): 226 s on 16 vCPUs (Intel Xeon).", "r²SCAN+rVV10 single points on a crystal at several volumes in VASP (1 atoms): 80 s on 16 vCPUs (AMD EPYC).", "a search with the learned potential PET-MAD, 5 runs (56 to 57 atoms): 28 to 4,654 s each on 16 vCPUs (AMD EPYC, Intel Xeon).", "rev-vdW-DF2 relaxation of a slab in VASP, with the learned potential PET-MAD choosing the steps, 16 runs (56 to 57 atoms): 377 to 5,287 s each on 16 vCPUs (AMD EPYC, Intel Xeon).", "rev-vdW-DF2 single point on a slab in VASP, with Bader's charges by critic2, 4 runs (56 to 57 atoms): 480 to 691 s each on 16 vCPUs (AMD EPYC, Intel Xeon).", "RPBE, BEEF-vdW and r²SCAN+rVV10 single points on a slab in VASP, 4 runs (56 to 57 atoms): 2,362 to 3,037 s each on 16 vCPUs (AMD EPYC, Intel Xeon).", "rev-vdW-DF2 test for spin in VASP (56 atoms): 1,859 s on 16 vCPUs (AMD EPYC).", "rev-vdW-DF2 test for spin, force constants of a guest, and single point without it in VASP, 3 runs (57 atoms): 2,769 to 3,841 s each on 16 vCPUs (AMD EPYC).", "rev-vdW-DF2 search for a saddle in VASP, with the learned potential PET-MAD choosing the steps, 2 runs (57 atoms): 1,687 to 3,410 s each on 16 vCPUs (Intel Xeon).", "rev-vdW-DF2 relaxations from a saddle's two sides in VASP, with the learned potential PET-MAD choosing the steps, 2 runs (57 atoms): 1,737 to 5,581 s each on 16 vCPUs (AMD EPYC, Intel Xeon).", "rev-vdW-DF2 band between two minima in VASP, with the learned potential PET-MAD choosing the steps, 2 runs (57 atoms): 23,960 to 27,024 s each on 32 vCPUs (Intel Xeon).", "rev-vdW-DF2 relaxation of a molecule, and its single points in four functionals, in VASP, 2 runs (2 atoms): 132 to 182 s each on 16 vCPUs (AMD EPYC)."]}